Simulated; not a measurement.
{"formula": "Rb2ZnNp3O12", "space_group": "C2/m", "property": "magnetic ordering temperature, exchange couplings and magnons", "method": {"name": "r²SCAN+U (U = 1 eV on Np) fit to collinear orders' energies, with a classical Monte Carlo", "program": "The DFT code and UppASD 6.0.2", "known_error": "Our tests had too few crystals with such spins to give its error."}, "notes": ["These values belong to the calculated collinear order, which may well not be the real one, and another order would have others.", "The couplings are from the energies of collinear orders, with the relaxed crystal held. 10 runs were made, in cells of up to 36 atoms. The k-meshes have 18 to 24 points.", "The Curie–Weiss temperature is much rougher than an ordering temperature, and can have the wrong sign where couplings compete.", "With the same couplings, quantum spins S would have mean-field and Curie–Weiss temperatures (S + 1)/S times as large as these classical ones.", "With a U the couplings and magnons may still be too strong. Classical spins order too low, which can hide that in the temperature.", "An element's sites are numbered as they come in the structure.", "The remaining notes are on the crystal's structure and ground state.", "The ground state's moments on neptunium are the spins alone, without the orbital moments that spin–orbit coupling brings. The real moments on neptunium, and their order, may be quite different, or they may vanish.", "With spin–orbit coupling a gap in r²SCAN+U is usually too narrow, so it needn't be nearer the real one than the gap without.", "r²SCAN+U can choose the wrong magnetic order, or give one to a crystal that really has none.", "With a U, an order of the f orbitals can distort a crystal far more than it really does."], "caution": "Some of these results are doubtful; see the notes after them.", "values": {"curie_temperature_K": null}, "structure": {"cell": {"a": 12.498, "b": 7.925, "c": 7.311, "beta": 120.55}, "sites": [["Rb", "4i", 0.3637, 0, 0.6055], ["Zn", "2a", 0, 0, 0], ["Np", "2c", 0, 0, 0.5], ["Np", "4e", 0.25, 0.25, 0], ["O", "4i", 0.0631, 0, 0.3174], ["O", "4i", 0.3188, 0, 0.0628], ["O", "8j", 0.1279, 0.19, 0.0617], ["O", "8j", 0.1316, 0.198, 0.6831]], "relaxed_in": "r²SCAN+U (U = 1 eV on Np)", "starting_structure": "a calculated one from the Alexandria database"}, "ground_state": {"method": "r²SCAN+U", "program": "dft", "energy_above_hull_meV_per_atom": 62, "magnetic_order": "ferromagnetic", "kind_of_order_is_decided_in_this_method": false}, "notes_on_the_results": {"notes": ["Because of the f moments of Np, none of the figures below is given as a value.", "They are fitted to E = −Σ J e·e over pairs of unit vectors, so a positive J favours parallel spins. There are 4 couplings, out to 7.9 Å, which take in those of longer bonds. The fit misses the energies by 0.00 meV per spin, where those energies span 0.37 meV per spin. The spins are Np1 1.0 μB, by the orders' net moments. Spin–orbit coupling is left out, and the functional describes the f moments of Np badly, so what follows may be far from the truth.", "The chief couplings in meV, each with the first atom's number of such neighbours: Np1–Np1 +0.01 (2 at 7.31 Å), 0.00 (4 at 7.40 Å), +0.09 (4 at 7.86 Å), 0.00 (2 at 7.93 Å).", "All of one atom's couplings add up to: Np1 +0.36 meV.", "Cooled in UppASD, the model ends in another collinear order, under 0.01 meV per spin below this order. That gain is 0.8% of the cooled state's energy. In that state the Np1–Np1 pairs at 7.31 Å that are parallel in this order have a mean cosine of −1.00, and the Np1–Np1 pairs at 7.40 Å that are parallel in this order have a mean cosine of −1.00.", "In a classical Monte Carlo (UppASD) the cooled state orders at 0.67 K, against 1.4 K in mean field. That state isn't the collinear order that was calculated. In one direction its order has next to no stiffness, since its layers or chains are hardly coupled or since couplings cancel, and a lone layer or chain of such spins never quite orders. So the Monte Carlo's figure is only an estimate: the temperature at which the order spreads across the finite sample that was simulated, or across one of its layers. Whether and where the real crystal orders would depend on its anisotropy and on quantum fluctuations, which are left out. The Curie–Weiss temperature is +1.4 K for these classical spins.", "The remaining notes are on the crystal's structure and ground state.", "The crystal's relaxation began in space group R-3m with 18 atoms in the primitive cell, and didn't keep that symmetry.", "The magnetic order is undecided, since the lowest states are too close to rank with confidence. The spins lie 7.3 Å or more apart and hardly couple, so they would be paramagnetic at all but the lowest temperatures."]}, "run_times": {"this_property": ["r²SCAN+U single point, 10 runs (36 atoms, spin-polarised): from 41 s to 98 s (both of those: 18 k-points) on 16 vCPUs (Intel Xeon), summing to 10 min.", "UppASD, classical Heisenberg Monte Carlo temperature scan with the model's ground state (1 spin and 6 couplings per cell, supercells of some thousands of spins): 25 s on 16 vCPUs (Intel Xeon).", "Together these used 2.8 vCPU-hours."]}}